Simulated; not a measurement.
{"formula": "CdPd(CN)6", "space_group": "Fm-3m", "property": "spin–orbit splittings at the band edges", "method": {"name": "r²SCAN with spin–orbit coupling", "program": "dft", "known_error": "In our tests on 11 semiconductors with no atom heavier than tellurium, r²SCAN's split-off energies were typically 5% under the measured ones (in Carrier and Wei, arXiv:cond-mat/0403409), while its gaps are usually too narrow, and its spin splittings have had only one test against measurement (Sakano et al., arXiv:1205.3005)."}, "notes": ["The bands, and so the gap, were made self-consistent with spin–orbit coupling, with no atom moved.", "The crystal has an inversion, which with time reversal keeps every level twofold, so no band's spins are split.", "The remaining notes are on the crystal's structure and ground state.", "The gap in r²SCAN is typically 20 to 30% too narrow, by our tests."], "values": {"r²SCAN_gap_without_the_coupling_eV": 4.5, "r²SCAN_gap_with_the_coupling_eV": 4.48, "valence_top_at": "L", "conduction_bottom_at": "X", "valence_spin_splitting_meV": 0, "valence_spin_splitting_coefficient_α_eV_Å": 0, "conduction_spin_splitting_meV": 0, "conduction_spin_splitting_coefficient_α_eV_Å": 0}, "structure": {"cell": {"a": 10.968}, "sites": [["Cd", "4a", 0, 0, 0], ["Pd", "4b", 0.5, 0.5, 0.5], ["C", "24e", 0.3173, 0, 0], ["N", "24e", 0.2123, 0, 0]], "relaxed_in": "r²SCAN", "starting_structure": "a calculated one from the Materials Project"}, "ground_state": {"method": "r²SCAN", "program": "dft", "energy_above_hull_meV_per_atom": 529, "magnetic_order": "none"}, "notes_on_the_results": {"notes": ["Without the coupling, neither edge is a threefold level that lies clear of the other bands, so no split-off energy is given."]}, "run_times": {"this_property": ["r²SCAN+SOC single point with band energies (14 atoms, 3×3×3 k-mesh, with a search for the band edges over many further k-points): 14 s on 16 vCPUs (Intel Xeon)."]}}